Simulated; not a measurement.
{"material": "an amorphous solid of 20.3% PbO, 5.2% Bi₂O₃, 4.9% Al₂O₃, 69.6% SiO₂ by moles", "nominal_atomic_percent": {"Al": 3.27, "Bi": 3.44, "O": 63.29, "Pb": 6.77, "Si": 23.22}, "how_its_cells_were_made": "The learned potential PET-MAD-S 1.6 cooled 6 melts of about 99 atoms (starting temperature 4000 to 4200 K) at 88 to 93 K/ps, with its pressure corrected to DFT's, to 45% of their starting temperature, and then to 300 K in a few ps. VASP, in r²SCAN+rVV10 without spin, then relaxed each glass's atoms and volume at 0 K. Springs kept the hot anions from pairing. So fast a quench leaves more disorder than a real glass has, and the composition may really crystallise or unmix.", "cell": "Number 1 of 6. One cell's values scatter about the glass's.", "atoms_in_the_cell": {"Al": 3, "Bi": 3, "O": 62, "Pb": 7, "Si": 23}, "structure": {"method": "A learned potential's quench, last relaxed in r²SCAN+rVV10 by our DFT code.", "cubic_cell_side_angstrom": 11.448, "positions_angstrom": {"Al": [[5.99, 9.75, 0.3], [1.02, 9.4, 1.3], [4.02, 7.63, 10.61]], "Bi": [[6.58, 10.02, 6.52], [11.17, 11.39, 8.82], [3.01, 4.34, 3.92]], "O": [[2.06, 10.32, 0.02], [0.97, 5.5, 11.15], [3.58, 11.36, 3.55], [6.59, 11.34, 11.39], [0.85, 1.72, 8.36], [2.88, 2.93, 5.46], [5.2, 9.39, 1.81], [5.74, 2.42, 0.64], [7.26, 5.05, 10.55], [10.42, 6.19, 1.97], [8.1, 8.8, 5.73], [3.16, 0.5, 6.64], [9.19, 6.88, 10.81], [0.27, 1.69, 3.13], [10.03, 11.13, 3.87], [3.14, 2.64, 9.55], [9.12, 7.29, 8.12], [6.72, 3.39, 2.94], [1.12, 10.86, 4.11], [4.09, 0.46, 11.45], [0.71, 8.1, 0.19], [2.51, 7.19, 9.82], [5.19, 4.24, 9.23], [2.62, 9.23, 2.43], [9.24, 4.6, 7.99], [11.44, 7.16, 9.31], [2.84, 9.21, 5.02], [0.65, 3.72, 1.67], [4.65, 2.55, 7.38], [1.34, 4.29, 8.43], [1.18, 10.37, 7.54], [5.8, 0.93, 2.71], [3.09, 11.21, 9.18], [9.34, 7.63, 3.85], [9.55, 2.09, 5.87], [10.18, 11.05, 6.92], [9.42, 1.36, 8.44], [7.17, 8.61, 11.29], [6.75, 6.98, 4.22], [5.61, 1.64, 9.63], [9.58, 9.1, 10.08], [4.88, 7.77, 5.89], [3.69, 9.46, 7.4], [2.33, 7.19, 6.59], [0.56, 4.06, 4.29], [9.28, 8.59, 1.41], [3.72, 7.39, 0.84], [4.68, 5.3, 4.92], [7.67, 0.36, 6.47], [0.08, 8.62, 2.7], [6.89, 5.85, 8.01], [8.54, 6.15, 5.91], [5.06, 1.41, 5.12], [0.36, 11.07, 1.66], [9.7, 3.39, 2.93], [4.5, 9.42, 10.61], [5.86, 10.4, 4.6], [0.89, 2.92, 10.74], [5.22, 6.75, 9.78], [3.99, 2.91, 2.56], [10.05, 4.09, 11.4], [4.29, 7.38, 3.37]], "Pb": [[2.09, 1.5, 1.21], [8.31, 1.8, 3.87], [11.07, 3.72, 6.56], [8.54, 3.29, 9.82], [8.54, 5.04, 1.53], [10.76, 9.46, 5.36], [3.11, 5.64, 7.95]], "Si": [[9.14, 0.9, 6.91], [1.55, 2.91, 9.21], [8.73, 8.38, 11.37], [11.39, 0.09, 3.16], [3.89, 1.87, 6.13], [10.24, 7.7, 2.44], [2.54, 10.16, 3.81], [8.43, 5.91, 7.53], [0.19, 4.17, 0.15], [9.9, 7.56, 9.49], [3.37, 8.33, 6.26], [5.59, 1.11, 11.17], [8.16, 7.39, 4.92], [6.2, 5.52, 9.48], [5.57, 2.53, 2.28], [3.37, 10.65, 10.65], [1.05, 7.01, 10.55], [11.29, 3.31, 3.07], [2.72, 10.76, 7.66], [4.05, 8.32, 2.08], [5.12, 0.24, 4.0], [4.64, 2.76, 8.96], [5.18, 6.79, 4.59]]}}, "density": {"method": "The volume that VASP's r²SCAN+rVV10 gave after the learned potential's quench.", "known_error": "It was 4% from the measured density (root mean square) in 45 oxide glasses and dense films.", "g_per_cm3": 4.2}, "thermal_conductivity": {"method": "Calculated by the harmonic theory of Allen and Feldman, in r²SCAN+rVV10 without spin, by our plane-wave PAW DFT code. That relaxed the cell's atoms again at its volume, to 0.003 eV/Å, and found its force constants by perturbation theory, at 500 eV and Γ. They were interpolated to 4×4×4 wavevectors, with the long-ranged forces of the Born charges. A mode's diffusivity sums its couplings to the others by the heat flux, and we gave that sum's delta function a Gaussian's standard deviation of 1.3 meV, which is four spacings of the lower half of the modes. The modes have Bose–Einstein statistics, and the structure is frozen at every temperature. Anharmonicity, the long free paths of sound waves, any electrons' heat and a film's interfaces are left out.", "known_error": "It usually reads low, and it failed its check on films. For about 55 bulk oxide glasses at room temperature, it gave a median 0.8 of the measured value, and 0.65 to 1.1 for eight in ten. About a quarter of those were measured as diffusivities, which we multiplied by our own heat capacities. For 19 oxide and nitride films the median was 0.8 too, but that range was 0.5 to 1.6, and it predicted the changes between one laboratory's films no better than assuming none. In–Zn and In–Ga–Zn oxides read 0.45 to 0.75, and no oxide of Hf or Zr could be checked. Other temperatures are nearly unchecked, and the cold values can be much lower still, as Si₃N₄'s was at 100 K.", "at_300_k_w_per_m_k": 0.595, "along_x_y_and_z_at_300_k_w_per_m_k": [0.601, 0.529, 0.654], "by_temperature_w_per_m_k": {"100 K": 0.302, "150 K": 0.415, "200 K": 0.494, "250 K": 0.552, "300 K": 0.595, "400 K": 0.654, "500 K": 0.691, "600 K": 0.715}}, "dielectric_response": {"method": "Perturbation theory in r²SCAN+rVV10 by our DFT code, on a shifted 2×2×2 mesh, with the ions' part from the harmonic modes at Γ. One soft mode can dominate that part in a cell.", "known_error": "These weren't themselves checked against measurements. In 356 oxide cells both constants were a median 2% above those of a method in VASP, whose static constant erred by about 25% against measured oxides. That one was 1.6 to 1.8 times too high for five of nine films with much La or Zr, and only 0.4 to 0.6 of the four highest measured constants, those of Nb₂O₅, SrTa₂O₆, LaLuO₃ and a bismuth borate.", "electronic_dielectric_constant": 2.84, "static_dielectric_constant": 8.35, "mean_born_charges_e": {"Al": 2.87, "Bi": 3.31, "O": -1.82, "Pb": 2.84, "Si": 3.25}}, "run_times": ["r²SCAN+rVV10 relaxation, perturbation theory with a field and Allen–Feldman sums in our DFT code (98 atoms): 496 s on 16 vCPUs (AMD EPYC)."]}